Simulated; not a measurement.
{"formula": "La6RuIr2Cl3", "space_group": "C2/m", "property": "optical response and colour of a metal", "method": {"name": "r²SCAN+rVV10", "program": "dft", "known_error": "In our tests on 21 metals, its reflectance near 633 nm missed the measured one by 4 percentage points in the median, but by 19 to 28 in copper, TiN and AuAl₂, and in an earlier test by 38 in VN."}, "notes": ["The spectrum is that of independent particles, without local fields or spin–orbit coupling. The free electrons' damping isn't calculated, but taken as 0.1 eV. The transitions between bands are smeared by 0.1 eV, and their lifetimes, which would smooth peaks and dips, are left out.", "A reflectance is a flat surface's at normal incidence, and the colour is that of its mirror reflection in daylight. They and ε are means over polarisations. The film is free-standing and has that mean ε, and the sunlight is AM1.5G. The sphere is far smaller than the wavelength, and a value for a range is a mean over photon energy. The dip is the lowest clear local minimum from 390 to 750 nm, and its place is only rough.", "r²SCAN+rVV10 misplaces the f levels of La, so the transitions from or to them are unreliable.", "The lowest plasmon is taken as the first energy at which ε₁ rises through zero with an ε₂ under 2, or under 5 if that zero is sharp. The strongest peak of energy loss can lie far higher. Over 8 eV ε₁ often grazes zero, so the plasmon can be many eV wide, and another zero could have counted. Its energy hasn't been tested against measurement."], "values": {"unscreened_plasma_energy_of_free_electrons_eV": 2.54, "least_unscreened_plasma_energy_over_polarisations_eV": 0.74, "polarisation_of_plasmon_and_onset": "in the direction in which the crystal conducts best", "lowest_plasmon_eV": 10.96, "interband_onset_eV": null, "reflectance_percent": {"450 nm": 35, "550 nm": 30, "633 nm": 35, "650 nm": 36}, "permittivity_at_633_nm": {"ε1": 5.4, "ε2": 9.5}, "dip_in_reflectance": {"wavelength_nm": 550, "reflectance_percent": 30}, "interband_ε2": {"0.5 eV": 20, "0.75 eV": 22, "1 eV": 12, "1.25 eV": 5.8, "1.5 eV": 6.3, "2 eV": 8.9, "3 eV": 11, "5 eV": 7.9}, "colour_CIELAB": {"L*": 63, "a*": 5, "b*": -4, "C*": 6}, "sunlight_absorbed_by_an_opaque_piece_percent": 60, "daylight_through_a_10_nm_film_percent": 47, "width_of_hyperbolic_range_eV": 0.08, "absorption_of_a_small_sphere_in_water_um2_per_um3": {"400 to 700 nm": 12, "700 to 1350 nm": 8.3}, "mean_interband_ε2_from_800_to_2500_nm": 13}, "structure": {"cell": {"a": 19.208, "b": 4.124, "c": 8.9, "beta": 109.39}, "sites": [["La", "4i", 0.1548, 0, 0.1034], ["La", "4i", 0.1757, 0, 0.5586], ["La", "4i", 0.4921, 0, 0.777], ["Ru", "2a", 0, 0, 0], ["Ir", "4i", 0.3332, 0, 0.6664], ["Cl", "2c", 0, 0, 0.5], ["Cl", "4i", 0.3344, 0, 0.1675]], "relaxed_in": "r²SCAN+rVV10", "starting_structure": "a calculated one from the Alexandria database"}, "ground_state": {"method": "r²SCAN+rVV10", "program": "dft", "energy_above_hull_meV_per_atom": 0, "magnetic_order": "none"}, "notes_on_the_results": {"notes": ["The free electrons' plasma energy is 2.54 eV (3.1 along b, 3.1 at 53° from a and 0.7 at 33° from c). The plasmon is given for light polarised in the direction in which the crystal conducts best. That polarisation's ε₁ first rises through zero at 1.37 eV, but with an ε₂ of 7.4 that is too damped to count as a plasmon. The lowest zero that is sharp, or has little loss, is the plasmon at 10.96 eV.", "Up to 8 eV, the mean ε₂ of the transitions between bands has local peaks of 10 at 1.8 eV and 13 at 4.0 eV. For light polarised in the direction in which the crystal conducts best, the ε₂ of the transitions between bands is already over 1 at 0.3 eV, the lowest energy that is looked at, so no onset is given. A clear window, in which it stays under 1 just above the plasmon, is looked for only where the plasmon lies under 5 eV.", "At 633 nm, depending on the polarisation, the reflectance runs from 34 to 38%, a contrast of 4 points.", "Between 0.5 and 5 eV, a small sphere of it in water absorbs with its most prominent peak at 1.28 eV, where its cross-section for each volume is 13 μm² per μm³ and ε is −1.9 + 6.5i for the polarisation that absorbs most. By 5 eV that cross-section has risen further, to 63. The sphere's plasmon needs ε₁ near −3.5 and a small ε₂.", "From 0.3 eV, the lowest energy that is looked at, to 0.38 eV the crystal is hyperbolic: ε₁ is negative for one polarisation and positive for another, and in both larger in size than ε₂. The loss matters least at 0.30 eV, where ε is −90 + 70i at 51° from a and 8.1 + 4.2i at 32° from c. Its upper end is set by the negative ε₁, and just beyond it ε is −44 + 44i at 52° from a."]}, "run_times": {"this_property": ["r²SCAN+rVV10 single point with independent-particle optics (12 atoms, 192 k-points, 96-point k-mesh for the optics, 247 bands, k·p interpolation between the k-points): 1.7 min on 16 vCPUs (Intel Xeon)."]}}